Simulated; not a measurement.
{"formula": "ZnGeN2", "space_group": "Pna2_1", "property": "relaxed structure and ground state", "method": {"name": "optB86b-vdW", "program": "VASP 6.6.1", "in_general": "The crystal is relaxed with density functional theory in VASP, a plane-wave PAW code, using optB86b-vdW, a nonlocal van der Waals functional, with spin. DFT starts from a learned potential's guess (PET-MAD or PET-OMat) where that lies near the starting structure, and from the starting structure too where the guess goes far. A few collinear magnetic orders are tried wherever a moment survives, and the relaxation keeps the starting symmetry unless such an order lowers it. All this is at 0 K, for perfectly ordered crystals, without zero-point energy, spin–orbit coupling or a Hubbard U. VASP gives the energies, forces and stresses, and our own optimiser moves the atoms and the cell, with the stress corrected for the finite cutoff."}, "values": {"volume_Å3_per_atom": 11.52, "density_g_per_cm3": 5.98, "formation_energy_eV_per_atom": -0.321, "band_gap_eV": 1.77, "least_direct_gap_eV": 1.77, "magnetic_order": "none"}, "structure": {"cell": {"a": 5.474, "b": 6.45, "c": 5.22}, "sites": [["Zn", "4a", 0.0839, 0.1247, 0], ["Ge", "4a", 0.0769, 0.6254, 0.0003], ["N", "4a", 0.0668, 0.6109, 0.3596], ["N", "4a", 0.0971, 0.1394, 0.3913]], "relaxed_in": "optB86b-vdW", "starting_structure": "a measured one from the Crystallography Open Database", "before_relaxation": {"space_group": "Pna2_1", "cell": {"a": 5.454, "b": 6.441, "c": 5.194}, "sites": [["Zn", "4a", 0.083, 0.12, 0], ["Ge", "4a", 0.083, 0.625, 0], ["N", "4a", 0.07, 0.615, 0.365], ["N", "4a", 0.095, 0.14, 0.385]]}}, "measured": ["Measured at an unlisted temperature: a = 5.454 Å, b = 6.441 Å and c = 5.194 Å (Wintenberger et al., Materials Research Bulletin 8, 1049, 1973; COD 1528213). The relaxed volume is 1.0% larger. In the measured cell, the relaxed fractional coordinates put every atom within 0.05 Å of its measured place."], "notes_on_the_results": {"notes": ["Relaxed ZnGeN₂: space group Pna2_1, 16 atoms in the primitive cell, 11.52 Å³ per atom, 5.98 g/cm³", "Neighbours: Zn has 4 N (1 at 2.03 and 3 at 2.05 Å) [ZnN₄ tetrahedron, angles 107 to 114°]. Ge has 4 N (1 at 1.87 and 3 at 1.88 Å) [GeN₄ tetrahedron]. N1 has 2 Ge at 1.87 and 1.88 Å and 2 Zn at 2.03 and 2.05 Å. N2 has 2 Ge at 1.88 Å and 2 Zn at 2.05 Å. The shortest Zn–Ge distance is 3.14 Å, Ge–Ge 3.17 Å and Zn–Zn 3.18 Å.", "Formation energy: −0.321 eV per atom, from hcp Zn (space group P6_3/mmc), Ge (space group Fd-3m) and N₂ molecules.", "Magnetism: no moments survive from a start with parallel spins.", "Band gap (optB86b-vdW): 1.77 eV, direct, at Γ."]}, "run_times": {"this_calculation": ["VASP, optB86b-vdW single point, 2 runs (16 atoms): 78 s (36 k-points, spin-polarised, light settings) and 94 s (120 k-points) on 32 vCPUs (AMD EPYC).", "The learned potential PET-OMat, finite-difference Hessian to precondition DFT's relaxation (16 atoms): 10 s on 4 vCPUs (AMD EPYC).", "VASP, optB86b-vdW relaxation (16 atoms, 36 k-points, 4 steps): 1.8 min on 32 vCPUs (AMD EPYC).", "VASP, optB86b-vdW single point with band energies (16 atoms, 54 k-points, bands at 97 k-points): 2.3 min on 32 vCPUs (AMD EPYC).", "Together these used 3.7 vCPU-hours."]}}